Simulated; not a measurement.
{"formula": "Mg15Si", "space_group": "P-6m2", "property": "surface energy and work function", "of": {"face": "(0 0 0 1)", "terminations": ["Mg3Si, with 3 Mg at 2.47 Å beneath it as cut", "3 Mg, with Mg at 0.10 Å beneath it as cut"]}, "method": {"name": "r²SCAN on a slab", "program": "dft", "known_error": "In our r²SCAN tests, work functions were 0.2 eV too low on average and up to 0.7 (37 faces of 16 crystals), and five elements' mean surface energies within 21% of measurement; compounds' are untested."}, "notes": ["The surface stress is rough: in our test on one face of a metal, it went from 0.8 to 1.9 N/m with the mesh and the thickness.", "The cut breaks 26.3 Mg–Mg (3.08 to 3.13 Å) and 8.8 Mg–Si (3.05 Å) bonds per nm², for the two new faces together.", "The slab's two sides differ, so its energy and stress are their means, and any pair of numbers is in the order of the terminations.", "The slab is bare and stoichiometric. A learned potential (PET-OMat) chose its cut and starting positions, from which r²SCAN relaxed it, with its middle held. A reconstruction may have been missed, and no other thickness was tried."], "values": {"mean_surface_energy_J_per_m2": 0.58, "work_function_eV": [3.8, 3.85], "mean_tensile_surface_stress_averaged_over_directions_N_per_m": 1.2, "outer_atoms_move_out_from_slab_middle_A": [{"Mg": 0.06, "Si": -0.25}, {"Mg": 0.03}]}, "structure": {"cell": {"a": 6.283, "c": 10.193}, "sites": [["Mg", "1a", 0, 0, 0], ["Mg", "2h", "1/3", "2/3", 0.2478], ["Mg", "3j", 0.5016, 0.4984, 0], ["Mg", "3k", 0.4974, 0.5026, 0.5], ["Mg", "6n", 0.8354, 0.1646, 0.2578], ["Si", "1b", 0, 0, 0.5]], "relaxed_in": "r²SCAN", "starting_structure": "a calculated one from the Alexandria database", "slab": {"atoms": 16, "thickness_A": 10.2, "surface_cell": {"a": 6.28, "b": 6.28, "gamma": 120.0}}}, "ground_state": {"method": "r²SCAN", "program": "dft", "energy_above_hull_meV_per_atom": 68, "magnetic_order": "none"}, "notes_on_the_results": {"notes": ["Another cut of this face gives 0.57 J/m², as the mean of its two sides."]}, "run_times": {"this_property": ["The learned potential PET-OMat, first guess at the structure, which DFT may not use (16 atoms): 8 s on 4 vCPUs (Intel Xeon).", "The learned potential PET-OMat, screening and relaxations of candidate slabs, 3 runs (at most 112 atoms): from 38 s (1 face) to 2.6 min (12 faces) on 16 vCPUs (AMD EPYC), summing to 4.2 min.", "r²SCAN relaxation in a fixed cell, 3 runs (cell with vacuum, 4 steps): from 16 s (16 atoms, 36 k-points) to 68 s (32 atoms, 24 k-points) on 4 vCPUs (Intel Xeon), summing to 2.3 min.", "r²SCAN relaxation in a fixed cell (48 atoms, 36 k-points, cell with vacuum, 4 steps): 6 s on one H100 GPU.", "r²SCAN single point, 3 runs (16 atoms): from 10 s (81 k-points, cell with vacuum) to 3.1 min (648 k-points) on 4 vCPUs, summing to 3.5 min.", "r²SCAN single point, 4 runs: from 12 s (16 atoms, 567 k-points) to 3.4 min (48 atoms, 45 k-points, cell with vacuum) on 16 vCPUs, summing to 4.6 min.", "r²SCAN relaxation in a fixed cell, 2 runs (cell with vacuum): 28 s (32 atoms, 24 k-points, 3 steps) and 60 s (48 atoms, 36 k-points, 4 steps) on 16 vCPUs (AMD EPYC).", "r²SCAN single point, 2 runs (cell with vacuum): 34 s (32 atoms, 54 k-points) and 84 s (48 atoms, 45 k-points) on 16 vCPUs (AMD EPYC).", "Together these used 3.7 vCPU-hours and 6 s of an H100.", "These runs were for 6 cuts of its faces together."]}}